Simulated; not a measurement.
{"formula": "KZn4(BO3)3", "space_group": "P2/c", "property": "the band gap in LAK, TASK, mTASK or HLE17, semilocal stand-ins for a hybrid", "method": {"name": "a meta-GGA made for gaps, starting from the crystal as relaxed in r²SCAN", "program": "VASP 6.6.1", "settings": {"functional": "LAK"}, "run_in": "LAK", "in_general": "Each meta-GGA is self-consistent on the ground state's structure and magnetic order, without spin–orbit coupling. Against measured gaps, our mean signed errors for s–p semiconductors and for insulators over 4.5 eV were: TASK +0.1 and −0.5 eV, mTASK +0.4 and +0.5, LAK −0.2 and −2.4, HLE17 −0.3 and −1.7, and r²SCAN −0.6 and −2.5. All were low for oxides with empty d shells, and TASK averaged −0.7 in oxides and fluorides. VASP gives the levels, and our own scripts find the band edges. Any check in GPAW calls Libxc through a wrapper of our own for LAK and HLE17, and makes some of its PAW files afresh."}, "structure": {"cell": {"a": 6.891, "b": 4.99, "c": 12.508, "beta": 92.81}, "sites": [["K", "2e", 0, 0.2012, 0.25], ["Zn", "4g", 0.208, 0.337, 0.5601], ["Zn", "4g", 0.4881, 0.1515, 0.1231], ["B", "2f", 0.5, 0.6557, 0.25], ["B", "4g", 0.1868, 0.1507, 0.9502], ["O", "2f", 0.5, 0.3793, 0.25], ["O", "4g", 0.039, 0.2497, 0.8882], ["O", "4g", 0.2576, 0.1091, 0.4337], ["O", "4g", 0.2742, 0.2943, 0.0347], ["O", "4g", 0.4072, 0.2066, 0.6674]], "relaxed_in": "r²SCAN", "starting_structure": "a measured one from the Crystallography Open Database"}, "values": {"band_gap_in_LAK_in_eV": 3.41, "excess_of_the_least_direct_gap_over_the_band_gap_in_LAK_in_eV": 0.02}, "notes_on_the_results": {"notes": ["Band gap in LAK, by VASP, on the structure that r²SCAN gave: 3.41 eV, indirect, from the zone-boundary point k = (0.5, 0.5, −0.5) to Γ. The least direct gap is 3.42 eV, at Γ. Here k is in the reciprocal axes of the conventional cell.", "Band gap in r²SCAN itself, by our DFT code in the ground state: 3.43 eV, indirect, from the zone-boundary point k = (0.5, 0.5, −0.5) to Γ."]}, "run_times": {"this_calculation": ["VASP, LAK ground state and band-edge search (34 atoms, 24 k-points): 23 min on 16 vCPUs (AMD EPYC)."]}}